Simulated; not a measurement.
{"formula": "NaMgIrO4", "space_group": "Imma", "property": "effective masses", "method": {"name": "r²SCAN without spin–orbit coupling or phonons, as the bare bands' conductivity masses, averaged over each edge's carriers at 300 K", "program": "The DFT code and BoltzTraP2 26.3.1"}, "notes": ["A carrier's mass is the harmonic mean over directions.", "The distance to the next band is the least at one k-point, among the states within 0.1 eV of the edge.", "Spin–orbit coupling on its heavy atoms can change the masses markedly.", "The moments are held in their order, which a real crystal may have lost at 300 K. Another order, even of nearly the same energy, can halve or double a heavy mass.", "Values are capped at 50 mₑ. A heavier mass is only rough, and the interpolation's noise can make it far too light.", "The remaining notes are on the crystal's structure and ground state.", "With spin–orbit coupling a gap in r²SCAN is usually too narrow, so it needn't be nearer the real one than the gap without.", "The magnetic orders were compared without spin–orbit coupling, which is strong on Ir, and can change which is lowest.", "r²SCAN can choose the wrong magnetic order, or give one to a crystal that really has none."], "caution": "Some of these results are doubtful; see the notes after them.", "structure": {"cell": {"a": 6.297, "b": 6.316, "c": 8.53}, "sites": [["Na", "4e", 0, 0.25, 0.6331], ["Mg", "4c", 0.25, 0.25, 0.25], ["Ir", "4a", 0, 0, 0], ["O", "8h", 0, 0.035, 0.2221], ["O", "8i", 0.2009, 0.25, 0.003]], "relaxed_in": "r²SCAN", "starting_structure": "a calculated one from the Alexandria database"}, "values": {"electron_mass_mₑ": 11, "electron_masses_by_direction_mₑ": {"along b": 4.6, "along a": 21, "along c": "over 50"}, "electron_density_of_states_mass_mₑ": 9.1, "effective_density_of_conduction_states_at_300_K_per_cm3": 6.9e+20, "distance_to_the_next_conduction_band_of_its_spin_eV": 0.2, "hole_mass_mₑ": 1.6, "hole_masses_by_direction_mₑ": {"along b": 0.59, "along a": 7.8, "along c": "over 50"}, "hole_density_of_states_mass_mₑ": 7.1, "effective_density_of_valence_states_at_300_K_per_cm3": 4.7e+20, "distance_to_the_next_valence_band_of_its_spin_eV": 0.0}, "ground_state": {"method": "r²SCAN", "program": "dft", "energy_above_hull_meV_per_atom": 30, "magnetic_order": "antiferromagnetic"}, "notes_on_the_results": {"notes": ["Electrons: 4.58 mₑ along b, 20.6 along a and 210 along c, with a harmonic mean of 11.0. Their density-of-states mass, with all bands and valleys, is 9.10 mₑ. At the edge's own wavevector, the next band of its spin lies 0.40 eV higher. Among the states within 0.1 eV of the edge, that vertical distance falls to about 0.20 eV.", "Holes: 0.59 mₑ along b, 7.85 along a and over 83 along c, with a harmonic mean of 1.64. Their density-of-states mass, with all bands and valleys, is 7.08 mₑ. At the edge's own wavevector, the next band of its spin lies 0.06 eV lower. Among the states within 0.1 eV of the edge, that vertical distance falls to zero.", "The gap of these bands, 0.80 eV, is well under HSE06's, 2.03, so their edges may be other states than the real ones, or have other shapes.", "The magnetic cell is twice as large as the crystal's primitive cell. That folds the bands, so the next band can be the same one, brought from another wavevector.", "The remaining notes are on the crystal's structure and ground state.", "Without a U, the gap in r²SCAN of a compound with moments on an open d shell can be several times too narrow.", "By the formula's charges, its Ir has four 5d electrons, and in an octahedron spin–orbit coupling usually leaves such an ion with no moment (J = 0). So the real crystal may well have no moments on Ir, and no order of them. In our tests K₂OsBr₆ and Ba₂YIrO₆ kept their moments even with the coupling, though both are really non-magnetic (Warzanowski et al., doi:10.1103/PhysRevB.108.125120, 2023; and Hammerath et al., arXiv:1707.06027, 2017)."], "on_the_method": {"known_error": "We have no test on magnets or on bands as narrow as its electrons', whose masses depend strongly on the functional, and whose real carriers often hop as small polarons."}}, "run_times": {"this_property": ["r²SCAN single point with band energies, 7 runs (28 atoms, 108 k-points, spin-polarised): from 17 s (bands at 2 k-points) to 2.1 min (bands at 320 k-points) on 16 vCPUs (Intel Xeon), summing to 7.3 min.", "BoltzTraP2, band interpolation and Boltzmann transport (28 atoms, 20 bands, 710 irreducible k-points): 29 s on 4 vCPUs (AMD EPYC).", "Together these used 2.0 vCPU-hours."]}}